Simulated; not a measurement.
{"material": "amorphous Nb₀.₆Ba₀.₄O₁.₃₈N₀.₃₅ on InGaSb₂", "family": "amorphous insulators on silicon, germanium and other cubic channels", "design": {"channel": "InGaSb2", "host": "Nb", "guest": "Ba", "share": 0.4, "nitrogen": 0.2}, "what": "one periodic stack of amorphous Nb₀.₆Ba₀.₄O₁.₃₈N₀.₃₅ and InGaSb₂(001), with two interfaces", "formula": "Ba23Ga24In24Nb35N23O88Sb40", "method": "A stack is periodic, with two abrupt interfaces on InGaSb₂(001), and has no native oxide, interlayer, hydrogen or fixed charge. Both of the channel's faces end in Ga and In. The insulator has just enough extra anions to take the electrons of the faces' cut bonds. The channel is an unstrained, ordered cell of eight atoms, and not a random alloy. The insulator was melted and quenched between the faces by the learned potential PET-MAD, with every mass set to 25 u, under restraints that keep the channel whole, its back bonds free of anions, the anions apart and the film unpolarised. Then r²SCAN relaxed it for up to about eight steps at one k-point, with the channel's inner planes held, and lined up the two sides by the potentials at their atoms. The insulator's edges are medians over 6 cells of the glass alone, which PET-MAD quenched and r²SCAN relaxed. They are from PBE0 with 1/ε∞ of exact exchange, in one snapshot of PET-MAD's zero-point and 300 K vibrations. The channel's edges are HSE06's at r²SCAN's lattice, with the valence edge raised as spin–orbit coupling raises r²SCAN's. The code is our DFT code, but for the channel's lattice and spin–orbit shift and the glass's ε∞, which are VASP's.", "check_against_measurements": {"summary": "This method failed its check, against internal photoemission from one group on 12 channels and photoemission from seven groups on silicon. Between channels, a change in the insulator's conduction edge over the channel's valence edge was 0.68 eV off (root mean square), where 0.5 was allowed and predicting no change gives 0.70. A change of insulator was 0.69 eV off for electrons, against 0.64, and 0.87 for holes, against 0.92. Without silica, both were about twice as far off as predicting no change. Against internal photoemission, the conduction edges of insulators other than silica lay 0.5 eV too low on silicon, on average, and 0.5 eV too high on germanium. Barriers for holes were 0.7 eV too high on average, and Al₂O₃'s and HfO₂'s on silicon 0.9 to 2.3 eV too high. Nine of the alloy channels weren't compared, SiGe among them. The channel's gap, which the barrier for electrons subtracts, is unchecked, as are the density, the permittivity and the bonds.", "properties": {}}, "caveats": ["The potential feels no long-range field, and it sets where the ions near the interface end up, and so the interface's dipole. Melting eight pairs again in r²SCAN moved their mean barriers by up to 0.7 eV, and the standard errors leave that out.", "A stack has a gap if r²SCAN gives it over 0.3 eV at its one k-point. The others are averaged in, and the mean is unsound if they are the majority.", "By our own rule, a cell is partly crystallised if its cations' strongest Bragg peak is over half a perfect crystal's. Glassy ones have 0.15 to 0.4 of it, and some lie between.", "The hybrid's gaps of these glasses can miss those of real films by about 2 eV either way. Silica's is 9.9 eV against a measured 8.9 (Afanas'ev and Stesmans, 2000)."], "caution": "Some of these results are doubtful; see the notes after them.", "this_stack": {"electron_barrier_ev": 1.692, "hole_barrier_ev": 2.851, "r2scan_gap_at_one_k_point_ev": 1.076}, "mean_of_all_stacks": {"electron_barrier_ev": 1.633, "hole_barrier_ev": 2.907, "percent_with_a_gap": 90.0}, "partly_crystallised": false, "strongest_bragg_peak_of_the_cations": 0.162, "mean_atom_of_the_channel_faces": {"bonds_to_insulator_anions": 2.188, "bonds_to_insulator_cations": 0.125, "bonds_along_the_face": 0.0, "share_with_under_four_bonds": 0.125}, "largest_force_left_ev_angstrom": 0.169, "quench_ps": 14.1, "structure_from_learned_potential": {"lattice_angstrom": [[12.697, 0.0, 0.0], [0.0, 12.697, 0.0], [0.0, 0.0, 37.346]], "sites_fractional": [["Ga", 0.932, 0.9972, 0.4256], ["In", 0.2876, 0.2878, 0.4102], ["Ga", 0.0246, 0.4089, 0.4441], ["In", 0.2884, 0.7896, 0.4332], ["Ga", 0.4663, 0.9919, 0.4308], ["In", 0.7682, 0.2808, 0.4245], ["Ga", 0.4846, 0.4866, 0.4176], ["In", 0.7623, 0.7613, 0.4182], ["Sb", 0.1083, 0.3783, 0.3805], ["Sb", 0.3927, 0.12, 0.3798], ["Sb", 0.1059, 0.8813, 0.3922], ["Sb", 0.3745, 0.6356, 0.3832], ["Sb", 0.6244, 0.3827, 0.3794], ["Sb", 0.8642, 0.1321, 0.378], ["Sb", 0.5965, 0.8715, 0.3828], ["Sb", 0.9024, 0.6128, 0.3901], ["Ga", 0.9967, 0.2452, 0.339], ["In", 0.241, 0.994, 0.343], ["Ga", 0.9999, 0.7503, 0.3448], ["In", 0.2499, 0.5063, 0.3397], ["Ga", 0.5075, 0.2509, 0.3395], ["In", 0.7371, 0.9901, 0.3397], ["Ga", 0.4957, 0.7463, 0.3387], ["In", 0.7635, 0.5141, 0.341], ["Sb", 0.1164, 0.125, 0.2975], ["Sb", 0.3836, 0.375, 0.2975], ["Sb", 0.1164, 0.625, 0.2975], ["Sb", 0.3836, 0.875, 0.2975], ["Sb", 0.6164, 0.125, 0.2975], ["Sb", 0.8836, 0.375, 0.2975], ["Sb", 0.6164, 0.625, 0.2975], ["Sb", 0.8836, 0.875, 0.2975], ["Ga", 0.0, 0.0, 0.255], ["In", 0.25, 0.25, 0.255], ["Ga", 0.0, 0.5, 0.255], ["In", 0.25, 0.75, 0.255], ["Ga", 0.5, 0.0, 0.255], ["In", 0.75, 0.25, 0.255], ["Ga", 0.5, 0.5, 0.255], ["In", 0.75, 0.75, 0.255], ["Sb", 0.1164, 0.375, 0.2125], ["Sb", 0.3836, 0.125, 0.2125], ["Sb", 0.1164, 0.875, 0.2125], ["Sb", 0.3836, 0.625, 0.2125], ["Sb", 0.6164, 0.375, 0.2125], ["Sb", 0.8836, 0.125, 0.2125], ["Sb", 0.6164, 0.875, 0.2125], ["Sb", 0.8836, 0.625, 0.2125], ["Ga", 0.0, 0.25, 0.17], ["In", 0.25, 0.0, 0.17], ["Ga", 0.0, 0.75, 0.17], ["In", 0.25, 0.5, 0.17], ["Ga", 0.5, 0.25, 0.17], ["In", 0.75, 0.0, 0.17], ["Ga", 0.5, 0.75, 0.17], ["In", 0.75, 0.5, 0.17], ["Sb", 0.1164, 0.125, 0.1275], ["Sb", 0.3836, 0.375, 0.1275], ["Sb", 0.1164, 0.625, 0.1275], ["Sb", 0.3836, 0.875, 0.1275], ["Sb", 0.6164, 0.125, 0.1275], ["Sb", 0.8836, 0.375, 0.1275], ["Sb", 0.6164, 0.625, 0.1275], ["Sb", 0.8836, 0.875, 0.1275], ["Ga", 0.997, 0.0053, 0.089], ["In", 0.2485, 0.2522, 0.0842], ["Ga", 0.9994, 0.5034, 0.0855], ["In", 0.2489, 0.7487, 0.0811], ["Ga", 0.4932, 0.011, 0.084], ["In", 0.743, 0.2567, 0.0823], ["Ga", 0.4975, 0.506, 0.0826], ["In", 0.74, 0.7561, 0.0847], ["Sb", 0.1231, 0.3897, 0.042], ["Sb", 0.3903, 0.1474, 0.0389], ["Sb", 0.1185, 0.9024, 0.0456], ["Sb", 0.369, 0.6068, 0.0357], ["Sb", 0.6275, 0.4041, 0.0367], ["Sb", 0.8724, 0.109, 0.0467], ["Sb", 0.5846, 0.8634, 0.0433], ["Sb", 0.8871, 0.6409, 0.0435], ["Ga", 0.0005, 0.2425, 0.0157], ["In", 0.2855, 0.9879, 0.9995], ["Ga", 0.9759, 0.8, 0.0075], ["In", 0.2532, 0.4728, 0.9802], ["Ga", 0.4849, 0.3113, 0.9951], ["In", 0.7384, 0.9593, 0.0034], ["Ga", 0.4389, 0.7699, 0.9955], ["In", 0.772, 0.5364, 0.9913], ["Nb", 0.5813, 0.7498, 0.569], ["O", 0.6305, 0.1603, 0.5495], ["N", 0.6617, 0.775, 0.4715], ["Nb", 0.6345, 0.4122, 0.8233], ["O", 0.6406, 0.2593, 0.6243], ["O", 0.069, 0.0081, 0.8912], ["Ba", 0.4064, 0.4183, 0.7421], ["Nb", 0.2031, 0.7547, 0.9546], ["O", 0.2015, 0.018, 0.9503], ["O", 0.8691, 0.2355, 0.5372], ["O", 0.1542, 0.1666, 0.6935], ["O", 0.8383, 0.9546, 0.8906], ["O", 0.5607, 0.5612, 0.452], ["O", 0.7341, 0.0045, 0.5108], ["O", 0.3489, 0.8569, 0.775], ["O", 0.5588, 0.9016, 0.719], ["O", 0.219, 0.9314, 0.8491], ["Ba", 0.8154, 0.3384, 0.7598], ["O", 0.6583, 0.9734, 0.9497], ["Nb", 0.5802, 0.7608, 0.7295], ["N", 0.8215, 0.9101, 0.4427], ["O", 0.5837, 0.2757, 0.8638], ["O", 0.9765, 0.5506, 0.8716], ["N", 0.1038, 0.4643, 0.4817], ["Nb", 0.4544, 0.5104, 0.5458], ["Ba", 0.4392, 0.0507, 0.7491], ["Ba", 0.9372, 0.8659, 0.5187], ["Nb", 0.8737, 0.717, 0.7018], ["Ba", 0.5824, 0.6745, 0.9009], ["Nb", 0.9288, 0.4376, 0.8427], ["Nb", 0.1068, 0.6162, 0.4965], ["Ba", 0.4297, 0.976, 0.6244], ["Nb", 0.6272, 0.2471, 0.6754], ["Nb", 0.9607, 0.8044, 0.6255], ["O", 0.7605, 0.9741, 0.7288], ["O", 0.325, 0.601, 0.6594], ["Nb", 0.281, 0.227, 0.5849], ["Nb", 0.5457, 0.681, 0.4796], ["O", 0.0143, 0.0205, 0.8156], ["N", 0.7401, 0.2013, 0.4744], ["Nb", 0.6652, 0.7533, 0.651], ["Nb", 0.3583, 0.7168, 0.6862], ["O", 0.4431, 0.9913, 0.9734], ["O", 0.3699, 0.574, 0.5793], ["O", 0.3405, 0.9431, 0.4495], ["Ba", 0.3041, 0.7719, 0.5356], ["O", 0.4568, 0.1148, 0.8256], ["O", 0.6139, 0.7555, 0.7764], ["Nb", 0.3019, 0.719, 0.7675], ["O", 0.0027, 0.0172, 0.7341], ["O", 0.0084, 0.3154, 0.8304], ["O", 0.4768, 0.4091, 0.8063], ["O", 0.2008, 0.8213, 0.9102], ["O", 0.2462, 0.6176, 0.9467], ["Nb", 0.9864, 0.2462, 0.5718], ["O", 0.6782, 0.4944, 0.7867], ["Ba", 0.0692, 0.5698, 0.7484], ["O", 0.3617, 0.5786, 0.7876], ["Ba", 0.7636, 0.0195, 0.5858], ["O", 0.4095, 0.6648, 0.8542], ["Ba", 0.8988, 0.7059, 0.9141], ["O", 0.5058, 0.7962, 0.9508], ["O", 0.6944, 0.1238, 0.9939], ["O", 0.198, 0.7148, 0.4744], ["O", 0.9297, 0.5889, 0.6957], ["N", 0.5724, 0.1081, 0.6868], ["N", 0.5784, 0.0248, 0.4629], ["O", 0.2566, 0.1356, 0.8867], ["N", 0.0075, 0.2308, 0.9668], ["O", 0.9744, 0.8182, 0.6798], ["Nb", 0.6749, 0.9973, 0.6843], ["N", 0.2763, 0.2689, 0.536], ["N", 0.6189, 0.6715, 0.6107], ["Nb", 0.1119, 0.0187, 0.5856], ["Ba", 0.4244, 0.8817, 0.8385], ["Nb", 0.6522, 0.1404, 0.9472], ["Ba", 0.7274, 0.3927, 0.9145], ["O", 0.9299, 0.5021, 0.7973], ["O", 0.9232, 0.2725, 0.6132], ["N", 0.8475, 0.1246, 0.7849], ["O", 0.2749, 0.3458, 0.6112], ["O", 0.379, 0.951, 0.9032], ["Nb", 0.997, 0.1131, 0.7685], ["O", 0.5057, 0.2333, 0.4932], ["N", 0.711, 0.72, 0.7034], ["O", 0.1844, 0.3865, 0.7371], ["O", 0.0719, 0.9327, 0.6256], ["N", 0.0584, 0.2277, 0.5074], ["Nb", 0.5546, 0.2543, 0.5816], ["O", 0.8724, 0.8761, 0.9833], ["O", 0.4184, 0.7458, 0.4725], ["Nb", 0.9153, 0.2064, 0.4887], ["O", 0.0549, 0.7554, 0.9667], ["Nb", 0.628, 0.1403, 0.4965], ["O", 0.5897, 0.8894, 0.8833], ["Ba", 0.1736, 0.5305, 0.6046], ["O", 0.7784, 0.0628, 0.6581], ["O", 0.1243, 0.1828, 0.5907], ["O", 0.9405, 0.3385, 0.898], ["N", 0.2389, 0.7158, 0.7216], ["O", 0.3255, 0.8461, 0.6661], ["O", 0.0161, 0.798, 0.8553], ["N", 0.5274, 0.3987, 0.57], ["Nb", 0.2387, 0.9999, 0.9025], ["O", 0.1609, 0.6258, 0.5417], ["O", 0.2573, 0.2524, 0.4663], ["O", 0.5727, 0.2708, 0.9548], ["O", 0.8866, 0.4382, 0.9648], ["O", 0.5602, 0.5061, 0.8583], ["O", 0.7524, 0.7594, 0.8677], ["O", 0.6431, 0.2732, 0.797], ["N", 0.3716, 0.455, 0.5088], ["O", 0.6898, 0.0681, 0.8485], ["O", 0.331, 0.2237, 0.7404], ["Nb", 0.3834, 0.3223, 0.485], ["Nb", 0.5903, 0.1656, 0.83], ["Nb", 0.0716, 0.9284, 0.8492], ["O", 0.5347, 0.0941, 0.916], ["O", 0.3028, 0.458, 0.854], ["Nb", 0.7516, 0.014, 0.7771], ["O", 0.4605, 0.8321, 0.576], ["O", 0.185, 0.6952, 0.7964], ["N", 0.4333, 0.1868, 0.5942], ["O", 0.1478, 0.1602, 0.7781], ["Ba", 0.1838, 0.0708, 0.4823], ["O", 0.9035, 0.8649, 0.5852], ["O", 0.9752, 0.0783, 0.5728], ["Nb", 0.4134, 0.5287, 0.833], ["O", 0.7703, 0.9031, 0.8123], ["O", 0.5192, 0.7167, 0.6741], ["N", 0.4061, 0.3777, 0.4383], ["N", 0.2984, 0.8206, 0.9864], ["Ba", 0.7899, 0.6779, 0.8014], ["O", 0.9806, 0.6812, 0.4968], ["O", 0.6863, 0.8369, 0.557], ["O", 0.2575, 0.0511, 0.5948], ["O", 0.9099, 0.7328, 0.7488], ["O", 0.0424, 0.6985, 0.6127], ["O", 0.9926, 0.2381, 0.7407], ["Nb", 0.1864, 0.2397, 0.7342], ["O", 0.5381, 0.3554, 0.6881], ["Ba", 0.4166, 0.2611, 0.9069], ["O", 0.1311, 0.4258, 0.944], ["Ba", 0.144, 0.9113, 0.6957], ["Ba", 0.2015, 0.2699, 0.8343], ["O", 0.6178, 0.0679, 0.7807], ["O", 0.8232, 0.7465, 0.6434], ["O", 0.3775, 0.3686, 0.9678], ["O", 0.729, 0.5894, 0.9412], ["Ba", 0.4947, 0.5098, 0.6371], ["N", 0.7792, 0.4036, 0.8458], ["N", 0.0715, 0.3754, 0.5608], ["Nb", 0.1438, 0.3445, 0.5183], ["Nb", 0.7302, 0.906, 0.864], ["Ba", 0.9793, 0.0286, 0.9527], ["N", 0.9131, 0.3186, 0.4538], ["O", 0.1332, 0.944, 0.5431], ["Nb", 0.9978, 0.3619, 0.9434], ["Ba", 0.9453, 0.1757, 0.6736], ["N", 0.6384, 0.8993, 0.6452], ["N", 0.5396, 0.6424, 0.5302], ["O", 0.9634, 0.069, 0.4697], ["Nb", 0.6956, 0.9241, 0.4709], ["O", 0.4405, 0.688, 0.7336], ["Nb", 0.5135, 0.9451, 0.9345], ["Ba", 0.1721, 0.6449, 0.8639], ["O", 0.7664, 0.1834, 0.9218], ["O", 0.7535, 0.2691, 0.6976], ["Ba", 0.8791, 0.1619, 0.8616]]}, "structure_after_r2scan": {"lattice_angstrom": [[12.697, 0.0, 0.0], [0.0, 12.697, 0.0], [0.0, 0.0, 37.346]], "sites_fractional": [["Ga", 0.9445, 0.9797, 0.4227], ["In", 0.2892, 0.2748, 0.4134], ["Ga", 0.0378, 0.3862, 0.447], ["In", 0.3014, 0.7705, 0.4348], ["Ga", 0.4729, 0.9786, 0.4292], ["In", 0.7801, 0.2651, 0.4257], ["Ga", 0.4899, 0.473, 0.4184], ["In", 0.7663, 0.7525, 0.4156], ["Sb", 0.1134, 0.3666, 0.3819], ["Sb", 0.3941, 0.1132, 0.38], ["Sb", 0.1122, 0.8661, 0.3922], ["Sb", 0.3817, 0.6249, 0.3836], ["Sb", 0.6313, 0.3704, 0.381], ["Sb", 0.8731, 0.1224, 0.3777], ["Sb", 0.5989, 0.8624, 0.3819], ["Sb", 0.9061, 0.6098, 0.3881], ["Ga", 0.996, 0.2435, 0.3383], ["In", 0.2385, 0.9907, 0.3434], ["Ga", 0.9989, 0.7486, 0.3431], ["In", 0.2469, 0.5031, 0.3407], ["Ga", 0.5065, 0.2479, 0.3398], ["In", 0.7363, 0.9895, 0.3398], ["Ga", 0.493, 0.7421, 0.3378], ["In", 0.7603, 0.5106, 0.3413], ["Sb", 0.1164, 0.125, 0.2975], ["Sb", 0.3836, 0.375, 0.2975], ["Sb", 0.1164, 0.625, 0.2975], ["Sb", 0.3836, 0.875, 0.2975], ["Sb", 0.6164, 0.125, 0.2975], ["Sb", 0.8836, 0.375, 0.2975], ["Sb", 0.6164, 0.625, 0.2975], ["Sb", 0.8836, 0.875, 0.2975], ["Ga", 0.0, 0.0, 0.255], ["In", 0.25, 0.25, 0.255], ["Ga", 0.0, 0.5, 0.255], ["In", 0.25, 0.75, 0.255], ["Ga", 0.5, 0.0, 0.255], ["In", 0.75, 0.25, 0.255], ["Ga", 0.5, 0.5, 0.255], ["In", 0.75, 0.75, 0.255], ["Sb", 0.1164, 0.375, 0.2125], ["Sb", 0.3836, 0.125, 0.2125], ["Sb", 0.1164, 0.875, 0.2125], ["Sb", 0.3836, 0.625, 0.2125], ["Sb", 0.6164, 0.375, 0.2125], ["Sb", 0.8836, 0.125, 0.2125], ["Sb", 0.6164, 0.875, 0.2125], ["Sb", 0.8836, 0.625, 0.2125], ["Ga", 0.0, 0.25, 0.17], ["In", 0.25, 0.0, 0.17], ["Ga", 0.0, 0.75, 0.17], ["In", 0.25, 0.5, 0.17], ["Ga", 0.5, 0.25, 0.17], ["In", 0.75, 0.0, 0.17], ["Ga", 0.5, 0.75, 0.17], ["In", 0.75, 0.5, 0.17], ["Sb", 0.1164, 0.125, 0.1275], ["Sb", 0.3836, 0.375, 0.1275], ["Sb", 0.1164, 0.625, 0.1275], ["Sb", 0.3836, 0.875, 0.1275], ["Sb", 0.6164, 0.125, 0.1275], ["Sb", 0.8836, 0.375, 0.1275], ["Sb", 0.6164, 0.625, 0.1275], ["Sb", 0.8836, 0.875, 0.1275], ["Ga", 0.0016, 0.001, 0.089], ["In", 0.2512, 0.2501, 0.0835], ["Ga", 0.0021, 0.501, 0.0856], ["In", 0.2534, 0.7435, 0.082], ["Ga", 0.4967, 0.0082, 0.0837], ["In", 0.7471, 0.2519, 0.0826], ["Ga", 0.5018, 0.5023, 0.0827], ["In", 0.7432, 0.7522, 0.0851], ["Sb", 0.1236, 0.3869, 0.0412], ["Sb", 0.395, 0.1437, 0.0379], ["Sb", 0.1267, 0.898, 0.0461], ["Sb", 0.3735, 0.6019, 0.0362], ["Sb", 0.6344, 0.3985, 0.037], ["Sb", 0.8761, 0.1035, 0.0466], ["Sb", 0.5915, 0.8609, 0.0433], ["Sb", 0.8918, 0.6377, 0.0438], ["Ga", 0.0051, 0.235, 0.0155], ["In", 0.2947, 0.9804, 0.9992], ["Ga", 0.9846, 0.7944, 0.0085], ["In", 0.2617, 0.4643, 0.9809], ["Ga", 0.4951, 0.3033, 0.995], ["In", 0.7492, 0.9547, 0.0038], ["Ga", 0.4495, 0.7641, 0.9965], ["In", 0.7827, 0.5243, 0.9922], ["Nb", 0.6057, 0.7282, 0.5699], ["O", 0.6417, 0.138, 0.5493], ["N", 0.676, 0.7617, 0.4715], ["Nb", 0.6565, 0.398, 0.8229], ["O", 0.6614, 0.225, 0.6242], ["O", 0.0838, 0.9939, 0.8894], ["Ba", 0.4223, 0.4004, 0.7416], ["Nb", 0.2131, 0.7455, 0.9559], ["O", 0.2124, 0.0067, 0.9495], ["O", 0.8788, 0.1915, 0.5386], ["O", 0.1775, 0.1539, 0.6939], ["O", 0.8538, 0.944, 0.8921], ["O", 0.5716, 0.5503, 0.4507], ["O", 0.7396, 0.9818, 0.5094], ["O", 0.3693, 0.8374, 0.7764], ["O", 0.5796, 0.8808, 0.7221], ["O", 0.2376, 0.9132, 0.8496], ["Ba", 0.8395, 0.3249, 0.7598], ["O", 0.6698, 0.9656, 0.9505], ["Nb", 0.6, 0.7393, 0.7325], ["N", 0.826, 0.902, 0.4389], ["O", 0.5982, 0.2615, 0.8632], ["O", 0.9952, 0.5343, 0.8728], ["N", 0.1231, 0.4388, 0.4837], ["Nb", 0.4804, 0.4926, 0.548], ["Ba", 0.4563, 0.035, 0.7496], ["Ba", 0.8982, 0.804, 0.5231], ["Nb", 0.8924, 0.6905, 0.7031], ["Ba", 0.5968, 0.6626, 0.9027], ["Nb", 0.9504, 0.4197, 0.8445], ["Nb", 0.126, 0.5916, 0.498], ["Ba", 0.4532, 0.956, 0.6248], ["Nb", 0.6509, 0.2222, 0.6758], ["Nb", 0.9816, 0.7817, 0.627], ["O", 0.7791, 0.9537, 0.7322], ["O", 0.3467, 0.5778, 0.6623], ["Nb", 0.2962, 0.2075, 0.5869], ["Nb", 0.562, 0.6643, 0.4808], ["O", 0.0355, 0.991, 0.8125], ["N", 0.7533, 0.1815, 0.4751], ["Nb", 0.6842, 0.7311, 0.6532], ["Nb", 0.38, 0.6944, 0.6887], ["O", 0.4543, 0.9817, 0.974], ["O", 0.3943, 0.5535, 0.5815], ["O", 0.3488, 0.9253, 0.4484], ["Ba", 0.3219, 0.7535, 0.5367], ["O", 0.4736, 0.0998, 0.8241], ["O", 0.6335, 0.7321, 0.7793], ["Nb", 0.321, 0.6996, 0.77], ["O", 0.0195, 0.0026, 0.7317], ["O", 0.0328, 0.2989, 0.8331], ["O", 0.4995, 0.3969, 0.8049], ["O", 0.2095, 0.8102, 0.9113], ["O", 0.2576, 0.6094, 0.947], ["Nb", 0.0031, 0.211, 0.5701], ["O", 0.7031, 0.4796, 0.7866], ["Ba", 0.0894, 0.5536, 0.7504], ["O", 0.3727, 0.5562, 0.7889], ["Ba", 0.7964, 0.0226, 0.586], ["O", 0.4258, 0.6485, 0.8539], ["Ba", 0.915, 0.6862, 0.9165], ["O", 0.5183, 0.7863, 0.9519], ["O", 0.6975, 0.1185, 0.9944], ["O", 0.2115, 0.693, 0.475], ["O", 0.9392, 0.5579, 0.6995], ["N", 0.5925, 0.0853, 0.6892], ["N", 0.5828, 0.0154, 0.462], ["O", 0.2749, 0.1207, 0.886], ["N", 0.0204, 0.219, 0.9669], ["O", 0.002, 0.7841, 0.681], ["Nb", 0.6938, 0.9731, 0.6871], ["N", 0.2929, 0.2565, 0.5379], ["N", 0.6395, 0.6508, 0.6125], ["Nb", 0.1388, 0.9909, 0.5864], ["Ba", 0.4427, 0.8693, 0.8394], ["Nb", 0.661, 0.1323, 0.9473], ["Ba", 0.743, 0.3802, 0.9148], ["O", 0.9531, 0.4833, 0.7988], ["O", 0.9294, 0.2188, 0.6112], ["N", 0.8687, 0.109, 0.7856], ["O", 0.2865, 0.3208, 0.6152], ["O", 0.3923, 0.9344, 0.9039], ["Nb", 0.0162, 0.0912, 0.7688], ["O", 0.5197, 0.2237, 0.4935], ["N", 0.7303, 0.6977, 0.7064], ["O", 0.2008, 0.3721, 0.7371], ["O", 0.0956, 0.9042, 0.6266], ["N", 0.0683, 0.2027, 0.509], ["Nb", 0.5722, 0.2338, 0.5824], ["O", 0.8827, 0.8696, 0.9836], ["O", 0.4346, 0.73, 0.4752], ["Nb", 0.9264, 0.1819, 0.4889], ["O", 0.0659, 0.7457, 0.9687], ["Nb", 0.6364, 0.1257, 0.4963], ["O", 0.6066, 0.8764, 0.8846], ["Ba", 0.1942, 0.5062, 0.6048], ["O", 0.7983, 0.0381, 0.661], ["O", 0.1418, 0.1542, 0.5917], ["O", 0.9521, 0.3274, 0.8989], ["N", 0.2586, 0.6948, 0.7237], ["O", 0.3486, 0.8238, 0.6683], ["O", 0.0344, 0.7773, 0.8564], ["N", 0.5515, 0.3803, 0.573], ["Nb", 0.2524, 0.9862, 0.9021], ["O", 0.1842, 0.5997, 0.5426], ["O", 0.2662, 0.2347, 0.4692], ["O", 0.5822, 0.2644, 0.9544], ["O", 0.9018, 0.4285, 0.9662], ["O", 0.5818, 0.4931, 0.8579], ["O", 0.7705, 0.7457, 0.87], ["O", 0.6637, 0.2595, 0.7971], ["N", 0.3977, 0.4414, 0.5108], ["O", 0.707, 0.0531, 0.8472], ["O", 0.3434, 0.2099, 0.7455], ["Nb", 0.3942, 0.3091, 0.4866], ["Nb", 0.6068, 0.1518, 0.8295], ["Nb", 0.0903, 0.9067, 0.8489], ["O", 0.5442, 0.0839, 0.9163], ["O", 0.3309, 0.4349, 0.8567], ["Nb", 0.7684, 0.9999, 0.7796], ["O", 0.4877, 0.8143, 0.5754], ["O", 0.2032, 0.6808, 0.7987], ["N", 0.4485, 0.1699, 0.5952], ["O", 0.1647, 0.138, 0.7791], ["Ba", 0.1905, 0.0442, 0.4822], ["O", 0.9168, 0.8474, 0.5892], ["O", 0.0044, 0.0454, 0.5686], ["Nb", 0.4347, 0.5106, 0.8338], ["O", 0.7856, 0.8865, 0.8139], ["O", 0.5407, 0.69, 0.6773], ["N", 0.4085, 0.367, 0.4398], ["N", 0.3094, 0.8133, 0.9869], ["Ba", 0.8153, 0.6631, 0.8032], ["O", 0.9954, 0.6464, 0.4997], ["O", 0.7177, 0.8063, 0.5574], ["O", 0.2805, 0.0318, 0.5982], ["O", 0.9337, 0.713, 0.7495], ["O", 0.0546, 0.6728, 0.6112], ["O", 0.0182, 0.2212, 0.7417], ["Nb", 0.199, 0.2252, 0.7354], ["O", 0.5611, 0.3296, 0.6881], ["Ba", 0.4282, 0.2565, 0.9072], ["O", 0.1442, 0.4152, 0.9435], ["Ba", 0.1638, 0.8863, 0.6975], ["Ba", 0.2278, 0.2478, 0.8327], ["O", 0.6357, 0.0585, 0.7799], ["O", 0.8419, 0.7255, 0.6472], ["O", 0.3883, 0.3634, 0.9682], ["O", 0.7446, 0.5771, 0.9414], ["Ba", 0.5171, 0.4894, 0.6388], ["N", 0.7998, 0.3859, 0.8456], ["N", 0.0843, 0.3457, 0.5631], ["Nb", 0.1563, 0.3193, 0.5203], ["Nb", 0.7469, 0.8915, 0.8657], ["Ba", 0.9906, 0.0168, 0.9517], ["N", 0.9231, 0.302, 0.4568], ["O", 0.1737, 0.9183, 0.5453], ["Nb", 0.0112, 0.3514, 0.9441], ["Ba", 0.9661, 0.1533, 0.6753], ["N", 0.6543, 0.8758, 0.6481], ["N", 0.5663, 0.6219, 0.5315], ["O", 0.9752, 0.0538, 0.4662], ["Nb", 0.7016, 0.9136, 0.4677], ["O", 0.4598, 0.6675, 0.7364], ["Nb", 0.5251, 0.935, 0.9355], ["Ba", 0.1946, 0.6266, 0.8672], ["O", 0.7776, 0.1724, 0.9221], ["O", 0.7767, 0.2476, 0.698], ["Ba", 0.8968, 0.1478, 0.8634]]}, "definitions": "The barrier for holes is the channel's valence edge less the insulator's, and that for electrons is the insulator's conduction edge less the channel's. By our own rule, the glass's valence edge passes over one filled level for every 20 anions, which in oxides usually puts it 0.2 to 0.7 eV under the highest, and with nitrogen can put it further. Its conduction edge passes over up to as many empty levels that are spread over fewer than ten atoms.", "notes_on_the_results": {"caveats": ["The channel has next to no gap in this calculation, and any that the real one has would lower the barrier for electrons."]}, "run_times": ["r²SCAN and HSE06 on the channel's crystal in our DFT code (8 atoms): 296 s on 16 vCPUs (Intel Xeon).", "melt, quench and vibrations of the glass with PET-MAD, 6 runs (96 atoms): 869 to 2,609 s each on 4 vCPUs (AMD EPYC, Intel Xeon).", "r²SCAN relaxation of the glass in our DFT code, 6 runs (96 atoms): 337 to 825 s each on 16 vCPUs (AMD EPYC, Intel Xeon).", "levels of the glass in our DFT code, once with HSE06 and twice with dielectric-dependent PBE0, 6 runs (96 atoms): 291 to 549 s each on 16 vCPUs (AMD EPYC).", "melt and quench of the insulator on the channel with PET-MAD, 10 runs (257 atoms): 1,080 to 1,314 s each on 16 vCPUs (AMD EPYC).", "r²SCAN relaxation of the stack in our DFT code, 10 runs (257 atoms): 516 to 877 s each on 16 vCPUs (AMD EPYC, Intel Xeon)."]}